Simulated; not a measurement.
{"film": "amorphous In–Ga oxide (In:Ga = 3:1)", "defect": "an oxygen vacancy", "method": "Plane-wave PAW DFT in VASP 6.6.1, with the potentials In_d, Ga_d_GW, Zn, O and H, at 450 eV, in a periodic amorphous cell of about 72 metal atoms, made self-consistent at the one k-point (¼, ¼, ¼). Each run begins with a rough one in PBEsol, which in a charged cell gives a BRMIX warning, as it starts from neutral atoms. Every run is a single point at a structure that r²SCAN relaxed in our DFT code, in a cell that a learned potential had quenched. A defect's structure is a minimum from a search about one site. It needn't be the lowest there, nor its charge the stable one. The cell has one defect for about 100 O, and a uniform background cancels any charge. Its O are matched to the perfect film's by the least movement, which also names any vacant site, and a distance from the defect is from the nearest of that site and its H. The O K edge is the absorption of X-rays by one O's 1s electron, in the dipole approximation, as the mean of three polarisations. The cell is made self-consistent, without spin, with a whole 1s electron or half of one taken from that O and from the cell, in the meta-GGA r²SCAN or LAK. With that density held, the empty levels are found at four special k-points. A line's energy is its level, plus the cost in total energy of the whole hole in the same functional, plus one constant for each method, which puts crystalline ZnO's highest peak at 537.6 eV, the median of seven published spectra, which span 1.1 eV. Lines are Gaussians, 1 eV wide at half height, and there are no vibrations or excitations of a second electron. Everything is for 528 to 548 eV. The edge is where the cross-section first reaches 0.25 Mb, the mean energy is weighted by it, and a peak is a maximum that stands out by 3% of the highest. An initial-state shift is the depth of r²SCAN's 1s level with no hole, less the mean in the perfect cell. For that, the levels of the half of the atoms that lie furthest from the defect are aligned with the perfect cell's. The O is the hydroxyl's, or at a vacancy the one within 4 Å whose level the vacancy changes most, up or down. It's compared with the O at the same site of the perfect film. A film's spectrum would be the mean over all its O. In, Ga and Zn count as bonded to O within 2.65, 2.35 and 2.5 Å, and to H within 2.45, 2.2 and 2.25, and H to O within 1.3.", "film's_making": "The film is modelled by 8 cubic, periodic and stoichiometric cells of 180 atoms, with no surface and no hydrogen of their own. A learned potential cooled each from a melt, at 10 K/ps from 1,900 to 700 K, at no pressure. r²SCAN relaxed the cells to zero pressure, though a cube keeps a shear stress of about 1 GPa, and aged them: it put a vacancy (neutral, and +2) or a proton at each O, or a hydride beside each metal atom, relaxed, undid that and relaxed again, and kept any form that was over 0.04 eV lower with no O–O or metal–metal bond. A wider search can still find lower ones. A sputtered or ALD film isn't made so, and its structure may differ.", "known_errors": "At three sites in r²SCAN with a whole hole, a 3×3×3 mesh in place of the four k-points changed the cross-section by 1% on average, and moved the edge and peaks by at most 0.1 eV, though a faint peak can come or go. No larger cell was tried, and no second code has repeated a spectrum.", "lab_check": "Six measured peaks of crystalline β-Ga₂O₃, In₂O₃ and Mg(OH)₂ were compared with our nearest ones. On the scale that we had fixed beforehand, from the highest peaks of ZnO and MgO, r²SCAN's with a whole hole were 1.0 eV off on average, or 30% of the peaks' spacing, which misses our bar of 15%. That matched different peaks of MgO, so after seeing the spectra we set the scale here on ZnO alone. On it the miss is 0.5 eV (15%) with a whole hole in either functional, which is no fresh test. Half a hole does as well on the oxides, but gives no separate first peak in the hydroxide. The heights weren't checked, and we found no measured spectrum of a film like these or of a defect.", "series": "O K edges: oxygen vacancies in amorphous In–Ga oxide (In:Ga = 3:1)", "cell": {"name": "cell 8, site 176", "atoms_with_no_defect": "In54 Ga18 O108", "side_Å": 13.25, "film's_density_g/cm³": 6.51}, "charge": "0", "metals_about_the_vacant_site_in_the_perfect_film": "In4", "atoms_within_4_Å_of_the_defect_or_described_below,_by_their_numbers_in_this_cell,_xyz_in_Å": "the vacant site: 0.00 0.00 0.00; In 14: -0.74 -1.44 0.45; In 8: 1.10 -0.40 -1.97; In 6: 1.73 1.70 0.89; In 32: -1.81 1.10 1.73; O 174: 2.75 0.49 -0.54; O 141: -2.22 1.79 -0.20; O 118: 0.52 2.78 -0.46; Ga 66: -0.95 2.28 -1.49; O 146: -2.70 -0.75 0.73; O 151: -0.34 1.03 -2.71; O 173: 0.27 1.70 2.39; O 138: -0.97 -0.67 2.76; O 172: 2.38 -0.16 1.87; O 133: 2.22 -1.97 -1.13; O 73: -1.01 -3.12 -1.04; In 27: 0.94 -0.27 3.33; Ga 59: 3.25 -1.22 0.35; O 158: 0.31 -3.29 1.15; O 147: 0.05 -1.66 -3.48; In 53: 1.14 -3.69 -0.84", "about_this_form": ["In r²SCAN this form's highest filled level lies over the conduction edge or within 0.3 eV of it, so in a larger cell the band may take its electrons."], "O": "atom 174", "is": "the most changed O within 4 Å", "neighbours_(and_how_many_O_each_metal_has)": "Ga at 1.83 Å (5 O), Ga at 1.99 Å (6 O), In at 2.14 Å (5 O), In at 2.36 Å (5 O)", "from_the_defect_Å": 2.85, "in_the_perfect_film": "Ga at 1.82 Å (5 O), Ga at 1.96 Å (6 O), In at 2.13 Å (6 O), In at 2.38 Å (6 O)", "moved_from_there_Å": 0.07, "initial-state_shift_in_r²SCAN_eV": 0.32, "of_which_the_change_from_the_perfect_film_eV": 0.31, "absorption_in_the_perfect_film": {"cross-section_in_Mb_at_every_0.5_eV_from_528_eV": {"r²SCAN, whole hole": "0.00 0.00 0.00 0.00 0.00 0.00 0.01 0.04 0.10 0.20 0.36 0.58 0.82 1.02 0.95 0.65 0.61 0.82 0.95 0.97 0.92 0.77 0.66 0.66 0.66 0.67 0.73 0.74 0.66 0.55 0.51 0.47 0.38 0.32 0.30 0.26 0.22 0.21 0.22 0.23 0.26", "r²SCAN, half a hole": "0.00 0.00 0.00 0.00 0.00 0.02 0.04 0.08 0.14 0.23 0.36 0.54 0.72 0.81 0.83 0.75 0.72 0.82 0.95 1.05 1.06 0.93 0.88 0.84 0.79 0.80 0.89 0.94 0.86 0.77 0.72 0.60 0.50 0.45 0.39 0.32 0.28 0.26 0.26 0.28 0.31", "LAK, whole hole": "0.00 0.00 0.00 0.00 0.00 0.00 0.02 0.05 0.10 0.20 0.36 0.56 0.80 1.01 0.93 0.63 0.61 0.81 0.94 0.96 0.88 0.72 0.62 0.62 0.61 0.61 0.68 0.71 0.65 0.56 0.50 0.47 0.39 0.32 0.29 0.25 0.22 0.21 0.22 0.23 0.26"}, "peaks_in_eV_(and_Mb)": {"r²SCAN, whole hole": "534.6 (1.04), 537.4 (0.97), 541.3 (0.75)", "r²SCAN, half a hole": "534.8 (0.83), 537.7 (1.08), 541.4 (0.94)", "LAK, whole hole": "534.6 (1.02), 537.3 (0.96), 541.4 (0.71)"}, "edge_eV": {"r²SCAN, whole hole": 532.68, "r²SCAN, half a hole": 532.58, "LAK, whole hole": 532.68}, "mean_energy_eV": {"r²SCAN, whole hole": 538.85, "r²SCAN, half a hole": 539.26, "LAK, whole hole": 538.85}}, "absorption_with_the_defect": {"cross-section_in_Mb_at_every_0.5_eV_from_528_eV": {"r²SCAN, whole hole": "0.00 0.00 0.00 0.00 0.00 0.01 0.03 0.08 0.19 0.34 0.50 0.62 0.76 0.97 1.02 0.75 0.63 0.79 0.88 0.88 0.81 0.70 0.63 0.62 0.59 0.57 0.61 0.63 0.60 0.53 0.50 0.49 0.43 0.36 0.31 0.28 0.26 0.24 0.22 0.25 0.27", "r²SCAN, half a hole": "0.00 0.00 0.00 0.00 0.01 0.03 0.07 0.15 0.27 0.41 0.49 0.54 0.67 0.88 1.00 0.85 0.71 0.81 0.97 1.03 0.95 0.86 0.85 0.79 0.70 0.68 0.74 0.79 0.74 0.68 0.68 0.63 0.52 0.45 0.40 0.35 0.30 0.27 0.28 0.29 0.30", "LAK, whole hole": "0.00 0.00 0.00 0.00 0.00 0.01 0.03 0.09 0.20 0.34 0.48 0.60 0.76 0.97 0.97 0.71 0.63 0.79 0.88 0.86 0.76 0.64 0.59 0.58 0.55 0.53 0.56 0.60 0.59 0.53 0.49 0.48 0.44 0.36 0.31 0.28 0.26 0.23 0.22 0.25 0.27"}, "peaks_in_eV_(and_Mb)": {"r²SCAN, whole hole": "534.8 (1.04), 537.3 (0.89), 541.4 (0.63)", "r²SCAN, half a hole": "535.0 (1.00), 537.5 (1.03), 541.5 (0.79)", "LAK, whole hole": "534.7 (1.01), 537.1 (0.88), 541.6 (0.60)"}, "edge_eV": {"r²SCAN, whole hole": 532.19, "r²SCAN, half a hole": 531.93, "LAK, whole hole": 532.19}, "mean_energy_eV": {"r²SCAN, whole hole": 538.74, "r²SCAN, half a hole": 539.0, "LAK, whole hole": 538.73}}, "change_from_the_perfect_film_eV": {"edge": {"r²SCAN, whole hole": -0.49, "r²SCAN, half a hole": -0.65, "LAK, whole hole": -0.49}, "mean energy": {"r²SCAN, whole hole": -0.12, "r²SCAN, half a hole": -0.26, "LAK, whole hole": -0.12}}, "run_times": ["r²SCAN ground state, with core levels and field gradients, in VASP, 2 runs (179 to 180 atoms): 496 to 816 s each on 16 vCPUs (AMD EPYC).", "r²SCAN single point with a core hole, and its absorption at that density, in VASP, 2 runs (179 to 180 atoms): 2,526 to 2,831 s each on 16 vCPUs (AMD EPYC).", "r²SCAN single point with half a core hole, and its absorption at that density, in VASP, 2 runs (179 to 180 atoms): 2,446 to 3,349 s each on 16 vCPUs (AMD EPYC, Intel Xeon).", "LAK single point with a core hole, and its absorption at that density, in VASP, 2 runs (179 to 180 atoms): 2,358 to 2,805 s each on 16 vCPUs (AMD EPYC, Intel Xeon).", "LAK ground state, with core levels and field gradients, in VASP, 2 runs (179 to 180 atoms): 825 to 901 s each on 16 vCPUs (AMD EPYC, Intel Xeon)."]}